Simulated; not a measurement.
{"formula": "Mg2CoZn3", "space_group": "R-3m", "property": "relaxed structure and formation energy", "method": {"name": "r²SCAN", "program": "dft", "known_error": "On magnetic metals in our tests, it missed measured formation enthalpies by 0.08 eV per atom and volumes by 2% on average. Its competing phases and elements may have used any of our builds. Put on one zero, their energies agreed within 0.13 meV per atom in nine of ten, but about one magnetic run in fifty ended in another state."}, "notes": ["A learned potential took the relaxation's first steps, and DFT finished it. No distortion of lower symmetry was looked for, except any that an order of spins or orbitals brings, so the crystal may be unstable against one.", "The hull is built from a list of measured and predicted phases of these elements, in the same method. Most of those were relaxed by a learned potential and then loosely by DFT, which in a few left the potential's cell as it was.", "In our tests the cohesive energies of 22 transition metals missed by 0.4 eV per atom on average, and a compound carries its elements' errors in proportion.", "The states at the Fermi level are averaged over about 0.1 eV.", "The formation energy is relative to hcp Mg, ferromagnetic fcc Co (lower in r²SCAN than its usual form) and hcp Zn.", "Our list of phases has no other structure of this formula, so none was compared.", "r²SCAN puts the magnetic metals Cr, Fe and Co too low in energy beside many of their compounds, so one that has been made can seem unstable, most of all where that element is among its competing phases. In our tests, the formation energies of CoSb, Co₂P, Zr₂Co, HfCo₂, FeGe, FeSi and Cr₃Si lay about 0.1 to 0.2 eV per atom above measured ones, but those of Pt's alloys with Cr or Fe (CrPt₃, FePt, FePt₃ and Fe₃Pt) lay about as far below.", "r²SCAN can give a metal moments that are too large, or that the real one lacks, and can choose the wrong order."], "caution": "Some of these results are doubtful; see the notes after them.", "values": {"formation_energy_eV_per_atom": -0.128, "energy_above_hull_meV_per_atom": 0, "cohesive_energy_eV_per_atom": 2.22, "band_gap_eV": 0.0, "states_at_fermi_level_per_eV_per_atom": 0.36, "unenhanced_sommerfeld_coefficient_mJ_per_K2_per_mol_of_atoms": 0.85, "density_g_per_cm3": 5.55, "volume_Å3_per_atom": 15.13, "magnetic_order": "antiferromagnetic", "kind_of_order_is_decided_in_this_method": true, "net_moment_μB_per_formula_unit": 0.0, "dimensions_of_bonding": 3, "is_polar": false, "nearest_neighbours_Å": {"Co–Zn": 2.51, "Mg–Zn": 2.9}, "neighbours": {"Mg": "9 Zn (3 at 2.90 and 6 at 2.99 Å), 3 Co at 2.96 Å and 4 Mg (3 at 3.06 and 1 at 3.17 Å)", "Co": "6 Zn at 2.51 Å and 6 Mg at 2.96 Å [icosahedron]", "Zn": "2 Co at 2.51 Å, 4 Zn at 2.53 Å and 6 Mg (2 at 2.90 and 4 at 2.99 Å) [icosahedron]"}, "lowest_mixture_of_other_formulas": [{"formula": "MgZn2", "space_group": "P6_3/mmc", "share_of_atoms": 0.5, "formation_energy_eV_per_atom": -0.165, "structure_is_from": "the Materials Project"}, {"formula": "MgCoZn", "space_group": "Imma", "share_of_atoms": 0.5, "formation_energy_eV_per_atom": -0.087, "structure_is_from": "the Materials Project"}], "energy_above_that_mixture_meV_per_atom": -2}, "structure": {"cell": {"a": 5.06, "c": 12.283}, "sites": [["Mg", "6c", 0, 0, 0.3708], ["Co", "3a", 0, 0, 0], ["Zn", "9d", 0.5, 0, 0.5]], "relaxed_in": "r²SCAN", "before_relaxation": {"source": "a calculated one from the Alexandria database", "space_group": "R-3m", "cell": {"a": 5.096, "c": 12.362}, "sites": [["Mg", "6c", 0, 0, 0.3694], ["Co", "3a", 0, 0, 0], ["Zn", "9d", 0.5, 0, 0.5]]}}, "notes_on_the_results": {"notes": ["The relaxed crystal is itself among the listed phases, one from Alexandria.", "In its magnetic order, a distortion strains the crystal by up to 0.5% and shifts atoms by up to 0.01 Å, which is averaged out in the structure that is given."]}, "run_times": {"relaxation_and_ground_state": ["The learned potential PET-OMat, first guess at the structure, which DFT may not use (6 atoms): 9 s on 4 vCPUs (AMD EPYC).", "r²SCAN single point, 8 runs: from 5 s (6 atoms, 7×7×7 k-mesh, light settings) to 20 s (6 atoms, 1,024 k-points, spin-polarised) on 4 vCPUs, summing to 80 s.", "r²SCAN single point, 4 runs (12 atoms, spin-polarised): from 11 s (256 k-points, light settings) to 19 s (512 k-points) on 16 vCPUs (AMD EPYC), summing to 53 s.", "r²SCAN relaxation, 4 runs (spin-polarised): from 10 s (6 atoms, 432 k-points, 4 steps) to 33 s (12 atoms, 512 k-points, 4 steps) on 16 vCPUs (AMD EPYC), summing to 77 s.", "r²SCAN single point with band energies (12 atoms, 512 k-points, bands at 356 k-points, spin-polarised): 58 s on 16 vCPUs (AMD EPYC).", "Together these used 56 vCPU-minutes."]}}